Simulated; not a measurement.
{"formula": "Ba5Sm8Mn4O21", "space_group": "I4/m", "property": "lattice thermal conductivity", "of": {"temperature_K": 600}, "method": {"name": "the phonons' Boltzmann equation with three-phonon, four-phonon and isotope scattering but none by spins, and wave-like tunnelling between branches, on forces from r²SCAN+U", "program": "Our DFT code, phono3py 4.13 and FourPhonon 1.3, with our own scripts for the force constants", "known_error": "In our test of r²SCAN near 300 K on 7 crystals with such strongly damped phonons, it was typically a factor of 1.4 from the measured value, and mostly too low. None of those was a metal or a magnet, or held hydrogen."}, "notes": ["The conductivity is a mean over directions, for the perfect lattice as it is at 0 K, whether or not that survives to this temperature.", "The force constants were fitted to the forces in 20 randomly displaced supercells, with Born charges found by perturbation theory in our DFT code with PBEsol+U, on the crystal as relaxed in that, with a U of 3.9 eV on Mn.", "The strongest bonds set the cubic forces' share, which says little of a loosely held atom.", "The carriers' medians are weighted by the heat that each mode carries, and that of the free path needn't be the product of the other two. These medians follow whichever modes still carry the heat, so more scattering can raise them.", "Branches are counted from the lowest at each wavevector.", "The phonons' mesh has 126 wavevectors, and a listed mode's share of the heat is that of all its equivalent wavevectors together. The modes nearest Γ also stand for the longer waves that the mesh misses, so their shares, and those of the lowest frequencies, depend on the mesh. The four-phonon rates are sampled at random, so the lifetime and share of a mode that is scattered mostly that way can be far off.", "Tunnelling between branches is in the conductivity, and is left out of the shares of the heat and of the medians.", "The 4f levels of Sm, which scatter phonons and hold heat in a real crystal, are left out.", "An element's sites are numbered in the order in which the structure lists them.", "The heat capacity and the diffusivity too are the vibrations' alone.", "Wavevectors q are in the reciprocal axes of the conventional cell.", "Our tests of these vibrations against measurement had no crystal with a partly filled 4f shell in the core.", "The remaining notes are on the crystal's structure and ground state.", "Sm is calculated as trivalent, with its 4f electrons held in the core, so their moment and levels are left out. Its PAW file is pslibrary's, regenerated with an added f projector that was set by agreement with VASP.", "Sm's empty 4f level may really lie below the conduction band, and narrow the gap.", "In our tests on oxides of divalent Mn or Ni, the gap in r²SCAN with a U was mostly too narrow, by up to 1.8 eV.", "r²SCAN+U can choose the wrong magnetic order, or give one to a crystal that really has none."], "caution": "Some of these results are doubtful; see the notes after them.", "values": {"conductivity_W_per_m_K": 1.4, "conductivity_by_axis_W_per_m_K": {"a": 1.3, "b": 1.3, "c": 1.6}, "isotopically_pure_conductivity_W_per_m_K": 1.4, "conductivity_in_100_nm_grains_W_per_m_K": 1.3, "conductivity_by_axis_within_one_100_nm_grain_W_per_m_K": {"a": 1.1, "b": 1.1, "c": 1.5}, "frequency_below_which_heat_is_carried_in_100_nm_grains_cm-1": {"50%": 47, "90%": 298}, "percent_of_heat_by_the_lowest_three_branches_in_100_nm_grains": 63, "lattice_thermal_diffusivity_mm2_per_s": 0.53, "isochoric_heat_capacity_MJ_per_m3_K": 2.6, "heat_carriers": {"median_free_path_nm": 11, "median_speed_km_per_s": 2.5, "median_lifetime_ps": 4.0, "percent_of_heat_capacity_that_carries_half_the_heat": 0.39}, "frequency_below_which_heat_is_carried_cm-1": {"50%": 41, "90%": 241}, "percent_of_heat_by_frequency_cm-1": {"0 to 50": 60, "50 to 100": 20, "100 to 150": 7, "150 to 200": 2, "200 to 250": 1, "250 to 300": 2, "300 to 350": 4, "over 350": 5}, "percent_of_heat_by_branch": {"1": 24, "2": 22, "3": 22, "4": 4, "5": 2, "6": 0, "7 to 114": 25}, "modes_that_carry_the_most_heat": [{"branch": 3, "at": "q = (1/3, 0, 0)", "equivalent_wavevectors": 4, "frequency_cm-1": 41, "speed_km_per_s": 5.0, "lifetime_ps": 9.2, "percent_of_heat": 13.3}, {"branch": 2, "at": "q = (1/3, 0, 0)", "equivalent_wavevectors": 4, "frequency_cm-1": 22, "speed_km_per_s": 2.7, "lifetime_ps": 15, "percent_of_heat": 6.3}, {"branch": 1, "at": "q = (1/3, 0, 1/7)", "equivalent_wavevectors": 8, "frequency_cm-1": 30, "speed_km_per_s": 2.5, "lifetime_ps": 7.8, "percent_of_heat": 4.8}, {"branch": 2, "at": "q = (1/3, 1/3, 0)", "equivalent_wavevectors": 4, "frequency_cm-1": 32, "speed_km_per_s": 2.7, "lifetime_ps": 12, "percent_of_heat": 4.3}, {"branch": 1, "at": "q = (1/3, 1/3, 1/7)", "equivalent_wavevectors": 8, "frequency_cm-1": 38, "speed_km_per_s": 2.6, "lifetime_ps": 6.9, "percent_of_heat": 4.1}, {"branch": 1, "at": "q = (1/3, 0, 0)", "equivalent_wavevectors": 4, "frequency_cm-1": 20, "speed_km_per_s": 2.5, "lifetime_ps": 11, "percent_of_heat": 4.0}, {"branch": 3, "at": "q = (0, 0, 1/7)", "equivalent_wavevectors": 2, "frequency_cm-1": 47, "speed_km_per_s": 5.3, "lifetime_ps": 4.3, "percent_of_heat": 3.7}, {"branch": 3, "at": "q = (1/3, 0, 1/7)", "equivalent_wavevectors": 8, "frequency_cm-1": 57, "speed_km_per_s": 3.9, "lifetime_ps": 2.5, "percent_of_heat": 3.6}], "heat_capacity_weighted_anharmonic_linewidth_percent_of_frequency": 7.8, "cubic_forces_at_classical_thermal_displacements_percent_of_harmonic": 21, "four_phonon_percent_of_heat_carrying_phonons_scattering": 22, "tunnelling_percent_of_conductivity": 48}, "structure": {"cell": {"a": 14.111, "c": 5.843}, "sites": [["Ba", "2a", 0, 0, 0], ["Ba", "8h", 0.1371, 0.4676, 0], ["Sm", "8h", 0.1687, 0.7529, 0], ["Sm", "8h", 0.3569, 0.5886, 0], ["Mn", "8h", 0.0402, 0.2514, 0], ["O", "2b", 0, 0, 0.5], ["O", "8h", 0.0341, 0.6245, 0], ["O", "16i", 0.047, 0.8213, 0.2487], ["O", "16i", 0.1477, 0.2594, 0.247]], "relaxed_in": "r²SCAN+U (U = 1.7 eV on Mn)", "starting_structure": "a measured one from the Crystallography Open Database"}, "ground_state": {"method": "r²SCAN+U", "program": "our DFT code", "energy_above_hull_meV_per_atom": 0, "magnetic_order_without_4f_moments": "antiferromagnetic"}, "notes_on_the_results": {"notes": ["The forces are those of the antiferromagnetic state that was calculated, at 0 K. Its spins then have less symmetry than the crystal, so the fit averages the force constants over their domains, and misses the harmonic forces by 0.4%. Heat that the spins carry is left out, and so is their scattering of phonons. That scattering would lower the lattice's part, above all where the spins are disordered. In our test at 300 K, MnF₂, MnO and MnTe, and NiO and Fe₂O₃ with a U, came out at 0.7 to 1.4 times their measured conductivities, but Cr₂O₃ at 3.4 times.", "The conductivity would be 17% higher without four-phonon scattering, and unchanged in the relaxation-time approximation.", "Our own correction for the longest sound waves, which phono3py's mesh samples poorly, gives 11% of the conductivity.", "The grains' walls are taken to scatter every phonon. The conductivity in grains includes 0.67 W/(m K) of tunnelling, which was calculated again with the walls' scattering added to the modes' widths. The values by axis within one grain include tunnelling.", "Tunnelling isn't calculated again for the mean values without four-phonon scattering and with one isotope of each element, but is held at 0.67 W/(m K).", "By the fitted force constants, the lowest optical mode at Γ is 62 cm⁻¹, with 62% of its kinetic energy on O (50% on O3) and 36% on Ba (25% on Ba1 and 10% on Ba2); and the lowest mode of the waves that double the cell, at q = (1/2, 1/2, 0), is 38 cm⁻¹, moving the atoms mostly along c, with 56% of its kinetic energy on Sm (30% on Sm2 and 25% on Sm1), 18% on Ba (11% on Ba2) and 17% on O (11% on O3). Under 40 cm⁻¹ the fit can be off by tens of cm⁻¹, and can hide a weak instability. A mode can be low because its atoms are heavy, so these shares needn't show which atom is held most loosely.", "At 600 K its phonons are strongly damped. Heat then also shifts their frequencies, which is left out, and can change the value by a third or more.", "A separate calculation of its harmonic spectrum, by frozen waves, found no imaginary mode at its own wavevectors."]}, "run_times": {"this_property": ["Drawing of randomly displaced supercells: 6 s on 4 vCPUs (AMD EPYC).", "Our DFT code, r²SCAN+U single point, 24 runs (spin-polarised): from 40 s (228 atoms, 1 k-point) to 9.9 min (380 atoms, 2 k-points) on 16 vCPUs, summing to 80 min.", "Our DFT code, PBEsol+U single point (76 atoms, 12 k-points, spin-polarised): 1.8 min on 16 vCPUs (Intel Xeon).", "Our DFT code, PBEsol+U single point (76 atoms, 40 k-points, spin-polarised): 3.6 min on 32 vCPUs (Intel Xeon).", "Our DFT code, PBEsol+U relaxation (76 atoms, 12 k-points, spin-polarised, 7 steps): 17 min on 16 vCPUs (Intel Xeon).", "Our DFT code, PBEsol+U single point with band energies (76 atoms, 40 k-points, bands at 53 k-points, spin-polarised): 13 min on 16 vCPUs (Intel Xeon).", "Our DFT code, PBEsol+U single point with band energies (76 atoms, 40 k-points, bands at 38 k-points, spin-polarised): 5.8 min on 32 vCPUs (Intel Xeon).", "Our DFT code, PBEsol+U DFPT permittivity and Born charges with their ground state (76 atoms, 18 k-points, 32-point k-mesh for the field's response in a reduced basis, spin-polarised): 46 min on 32 vCPUs (Intel Xeon).", "phono3py and FourPhonon, phonon Boltzmann transport with three-phonon scattering and randomly sampled four-phonon processes, after a fit of force constants to given forces (38 atoms, 126 three-phonon q-points): 5.6 min on 16 vCPUs (AMD EPYC).", "Together these used 61 vCPU-hours."]}}